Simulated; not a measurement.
{"formula": "CoPd3Cu2", "space_group": "P4/mmm", "property": "magnetic ground state among collinear orders", "method": {"name": "r²SCAN", "program": "dft", "known_error": "On metals of V to Ni other than oxides and halides in our tests, it told rightly whether a magnet has a net moment or is an antiferromagnet in 82 of 96, made strong magnets' net moments 14% too large on average, and gave moments to 13 of 22 that have no magnetic order. Its competing phases and elements may have used any of our builds. Put on one zero, their energies agreed within 0.13 meV per atom in nine of ten, but about one magnetic run in fifty ended in another state."}, "notes": ["The moments are spins alone, and a site's is that within a sphere whose radius is about 0.4 of its atom's shortest bond.", "A label such as Pd2 counts that element's sites, in the structure's order.", "r²SCAN puts the magnetic metals Cr, Fe and Co too low in energy beside many of their compounds, so one that has been made can seem unstable, most of all where that element is among its competing phases.", "Plain r²SCAN's moments in the antiferromagnetic metals that we tested were about right where the measured ones are large, but 1 to 2 μB too high where those are about 2 μB or less. Plain r²SCAN also gives moments, small or large, to many metals that have no magnetic order."], "caution": "Some of these results are doubtful; see the notes after them.", "values": {"magnetic_order": "antiferromagnetic", "kind_of_order_is_decided_in_this_method": false, "net_moment_μB_per_formula_unit": 0.0, "site_moments_μB": {"Co": [2.3, -2.3], "Pd2": [0.25, -0.25]}, "list_of_orders_from_another_structure_or_filling": [{"order": "parallel spins", "energy_meV_per_magnetic_atom": 0}, {"order": "the ground state's order (spins opposed in none of the Co–Co pairs at 2.74 Å and all at 10.62 Å)", "energy_meV_per_magnetic_atom": 0.5}, {"order": "spins opposed in 1/4 of the Co–Co pairs at 2.74 Å and none at 10.62 Å", "energy_meV_per_magnetic_atom": 57}, {"order": "spins opposed in 1/4 of the Co–Co pairs at 2.74 Å and all at 10.62 Å", "energy_meV_per_magnetic_atom": 58}, {"order": "spins opposed in all of the Co–Co pairs at 2.74 Å and all at 10.62 Å", "energy_meV_per_magnetic_atom": 77}]}, "structure": {"cell": {"a": 2.809, "c": 10.117}, "sites": [["Co", "1a", 0, 0, 0], ["Pd", "1d", 0.5, 0.5, 0.5], ["Pd", "2h", 0.5, 0.5, 0.1662], ["Cu", "2g", 0, 0, 0.3354]], "relaxed_in": "r²SCAN", "starting_structure": "a calculated one from the Alexandria database"}, "ground_state": {"method": "r²SCAN", "program": "dft", "energy_above_hull_meV_per_atom": 29}, "notes_on_the_results": {"notes": ["By their coarse meshes of k-points, the list's energies can be several meV off.", "The runs in the list of orders had another structure, spin state or filling of the orbitals than the ground state, so their energies don't measure the coupling of its spins.", "The magnetic order is undecided, since the lowest states are too close to rank with confidence. One of them has a net moment of 2.7 μB per formula unit, and the values are for another. Spins are parallel out to 8.88 Å, and opposed in 1/5 of the Co–Co pairs at 10.13 Å and in all at 10.50 Å. The spins form alternating (001) layers, 10.1 Å apart.", "This is the lowest state found from ten collinear starts. The list's distances and energies, per Co, are from rougher runs with fewer k-points, on the structure to which parallel spins first relaxed. With the two compared states relaxed and with the full k-points, this state lies 1.8 meV per Co below parallel spins. The list leaves out further states, from +88 up.", "Parallel spins end 20 meV per Co lower from a later start than from their first one, which may come from another structure, other moments or another filling of the orbitals.", "The search for the ground state has two passes, and its times and messages cover both. That descent is used where it ends clearly lower. The competing phases had no such descent, so a magnetic one may have a lower state too, which would raise the crystal against it. Other runs, those with parallel spins too, may have ended in higher fillings of the orbitals with no warning, so the differences between the magnetic orders can be off either way.", "The filling of the orbitals can lower the symmetry, and so split sites and k-points that would be equivalent. The space group, polarity and names of k-points here are those of the structure with any slight distortion averaged out."]}}